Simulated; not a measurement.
{"formula": "SrPb2I6", "space_group": "C2/m", "property": "orbital make-up of the electronic states", "method": {"name": "r²SCAN+rVV10, with Löwdin's projections of the states", "program": "our DFT code", "known_error": "In our tests on 61 crystals, our DFT code and VASP agreed within 0.05 eV on a centre and 1 point on a share nine times in ten, but another choice of orbitals often changes a share by 10 to 60% of itself, and typically moves a centre by 0.1 eV, or by 0.3 for an early metal's d and 0.7 for a metal's p."}, "notes": ["Our DFT code projects the states on free atoms' orbitals, made orthogonal by Löwdin's method, and our own script averages over energy, so counts and shares are approximate.", "A shell's centre is the mean energy of the middle 80% of its filled states, over all its element's atoms, and its marks are the means around their 10% and 90% points. Its count includes its share of the bonds, so a formally empty shell has one too.", "Energies are from the valence-band top, and states are counted down to −17 eV. A shell may have gaps between its marks, so its centre is a mean and needn't be a level. Weight in a distant band can pull a mark far out, and the centre too.", "The shares of the highest filled and the lowest empty state are means over any states that are degenerate with them. Those within 0.3 eV can differ, since a flatter band nearby can outweigh that state.", "The rest of the states lies in shells that aren't named, such as most elements' outer s, or in no orbital, as between the atoms. Most metals' empty p shells aren't projected on, so their neighbours' counts and shares take in part of that weight.", "The empty d shell of Sr is projected on for the shares, and not for the counts.", "The d shell of Sr is wide enough to take in part of the neighbours' states, so its weight in the filled states can be too high.", "These states are calculated without spin–orbit coupling, which would split I 5p and Pb 6p.", "The remaining notes are on the crystal's structure and ground state.", "Without spin–orbit coupling, the gap in r²SCAN+rVV10 of a halide of Tl or Pb is typically about 10% too narrow.", "With spin–orbit coupling a gap in r²SCAN+rVV10 is usually too narrow, so it needn't be nearer the real one than the gap without."], "values": {"filled_shells": {"Pb 6s": {"electrons_per_atom": 2.0, "centre_eV": -6.76, "lower_mark_eV": -8.4, "upper_mark_eV": -1.4}, "Pb 6p": {"electrons_per_atom": 1.6, "centre_eV": null, "lower_mark_eV": null, "upper_mark_eV": -1.4}, "I 5p": {"electrons_per_atom": 5.4, "centre_eV": -1.38, "lower_mark_eV": -2.5, "upper_mark_eV": -0.5}}, "shares_within_0.3_eV_of_the_valence_band_top_percent": {"I 5p": 83, "Pb 6s": 14, "Sr 4d": 2, "Pb 6p": 1, "the rest": 1}, "shares_within_0.3_eV_of_the_conduction_band_bottom_percent": {"Pb 6p": 75, "I 5p": 12, "Sr 4d": 1, "the rest": 13}, "shares_of_the_highest_filled_state_percent": {"I 5p": 83, "Pb 6s": 14, "Sr 4d": 2, "the rest": 1}, "shares_of_the_lowest_empty_state_percent": {"Pb 6p": 77, "I 5p": 9, "the rest": 14}}, "structure": {"cell": {"a": 19.399, "b": 4.63, "c": 8.84, "beta": 99.12}, "sites": [["Sr", "2a", 0, 0, 0], ["Pb", "4i", 0.3324, 0, 0.6629], ["I", "4i", 0.171, 0, 0.0819], ["I", "4i", 0.1636, 0, 0.5928], ["I", "4i", 0.501, 0, 0.7398]], "relaxed_in": "r²SCAN+rVV10", "starting_structure": "a calculated one from the Alexandria database"}, "ground_state": {"method": "r²SCAN+rVV10", "program": "our DFT code", "energy_above_hull_meV_per_atom": 6, "magnetic_order": "none"}, "notes_on_the_results": {"notes": ["Part of Pb 6p lies far down, among the s bands, which pull its lower mark down to −10.9 eV, and can pull its centre too, which comes out at −3.02 eV, so neither is given as a value."]}, "run_times": {"this_property": ["Our DFT code, r²SCAN+rVV10 single point with density of states, 2 runs (9 atoms, 108 k-points, 1,008-point k-mesh for the density of states): 83 s to 1.8 min each on 16 vCPUs (Intel Xeon).", "Of these, the runs added for the analysis of the shells (methods run: r²SCAN+rVV10) used 28 vCPU-minutes.", "Of these, the runs added for the analysis of the band edges (methods run: r²SCAN+rVV10) used 22 vCPU-minutes.", "A calculation may also rest on runs that weren't added for it."]}}